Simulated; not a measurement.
{"formula": "MgWO4", "space_group": "P2/c", "property": "the gap and the moments in a hybrid functional", "method": {"name": "a hybrid functional, starting from the crystal as relaxed in r²SCAN", "program": "dft", "settings": {"hybrid": "PBE0"}, "run_in": "PBE0", "as_run": ["The DFT code calculated the crystal as relaxed in r²SCAN, with no atom moved, in PBE0, which has 25% exact exchange at every range, with the rest of exchange and correlation from PBE."], "in_general": "Bands and any moments are made self-consistent in the hybrid from the ground state's magnetic order, with atoms held and without spin–orbit coupling. The less a crystal screens, the more exact exchange it needs. In our tests against 125 nonmagnetic solids' measured gaps, HSE06 was mostly nearer where PBE0 gave under 5 eV, which averaged 0.5 too wide. PBE0 was nearer above. Beyond 6.5 eV both fell short. The DFT code gives the levels and the moments, and our own scripts find the band edges among them."}, "notes": ["The DFT code calculated the crystal as relaxed in r²SCAN, with no atom moved, in PBE0, which has 25% exact exchange at every range, with the rest of exchange and correlation from PBE."], "values": {"band_gap_by_PBE0_in_eV": 5.64}, "structure": {"cell": {"a": 4.685, "b": 5.687, "c": 4.923, "beta": 90.5}, "sites": [["Mg", "2e", 0, 0.1712, 0.25], ["W", "2f", 0.5, 0.6827, 0.25], ["O", "4g", 0.243, 0.1229, 0.5995], ["O", "4g", 0.284, 0.3925, 0.0634]], "relaxed_in": "r²SCAN", "starting_structure": "a measured one from the Crystallography Open Database"}, "notes_on_the_results": {"notes": ["Band gap (PBE0): 5.64 eV, indirect, from a point near k = (0.31, 0, −0.3) to the zone-boundary point k = (0, 0.5, 0). The least direct gap is 5.70 eV, at the zone-boundary point k = (0, 0.5, 0). r²SCAN's own gap is 3.80 eV, from the zone-boundary point k = (0.5, 0, 0) to the zone-boundary point k = (0, 0.5, 0), and its least direct gap is 3.88 eV. Here k is in the reciprocal axes of the conventional cell."]}, "run_times": {"this_calculation": ["PBE0 single point with band energies (12 atoms, 48 k-points, bands at 7 k-points): 28 s on 16 vCPUs (AMD EPYC)."]}}